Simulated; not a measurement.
{"series": "About 7.5 foreign atoms per nm² between Mo(110) and NiAl(110)", "what_changes": "their element", "about": "These values are gathered from the members' own records, and the series may have further members that aren't given here. A pair of members is compared in the methods that have both. The methods disagree on it if two put it in opposite orders, each by more than any stated margin, and it's otherwise too close to tell if one is within that margin. Signs are counted likewise. A percentage is null where the mean size is within the margin. Agreement between methods doesn't show that they're right.", "quantities": [{"quantity": "the specific resistance at 300 K, in fΩ m²", "methods_and_checks": ["Landauer transmission at zero bias between perfect leads, by plane-wave DFT, with every method on one structure. The value is 1/G − (1/G₁ + 1/G₂)/2, where G₁ and G₂ are the ballistic conductances of the two leads alone. A join with foreign atoms is in the lowest form that was found with the conductors' faces free to rearrange, and not as a process would leave it. Leads of one conductor are aligned or twinned, so their clean join has no ordinary grain boundary and little or no resistance, whereas two conductors' has its own. Its values can differ twofold between nearly tied forms, or between repeats. This method missed its lab check. On sharp joins of 27 pairs of elemental metals, the main method differed from the resistances measured in cold, mostly sputtered multilayers by a factor of 1.8 on average, with 16 too high, and several off by over threefold. A magnet counted by a quarter of the sum of its two spins' resistances. Without the 4 pairs that mix most in those samples the mean factor was 1.6. Where two pairs' measurements differ by over 75%, it ordered them rightly 83% of the time. Through a layer of h-BN it was many orders of magnitude under the one measurement, whose transferred sheet may not have been in clean contact. We found no usable measurement for a conducting liner, a residue or a compound's join."], "members": [{"member": "C", "note": "It has 7.5 per nm². 9:6 cells of Mo:NiAl, with their closest rows 16° apart and strains of up to 2.5%. From the bottom up, the repeat's layers of atoms around the C are 9 Mo / 9 Mo / 4 C / 9 Mo / 1 C / 6 Al + 6 Ni / 6 Al + 6 Ni, with 2.2, 1.2, 1.2, 1.0, 1.3 and 2.1 Å between their mean heights. The plane there that the fewest bonds between the leads' atoms cross has 69% as many as in the lower crystal, counting a bond as fading from 2.79 to 3.12 Å. Other forms, in r²SCAN: 1.38 (0.02 J/m² higher) and 1.36 (0.05 J/m² higher).", "r²SCAN": 1.4, "PBEsol": 1.34, "LAK": 1.48}, {"member": "Cl", "note": "It has 7.5 per nm². 9:6 cells of Mo:NiAl, with their closest rows 16° apart and strains of up to 2.5%. From the bottom up, the repeat's layers of atoms around the Cl are 9 Mo / 9 Mo / 5 Cl + 1 Al + 1 Ni (over 0.6 Å) / 6 Al + 6 Ni, with 2.1, 2.0 and 2.7 Å between their mean heights. The plane there that the fewest bonds between the leads' atoms cross has 19% as many as in the lower crystal, counting a bond as fading from 2.79 to 3.12 Å. Other forms, in r²SCAN: 2.89 (0.04 J/m² higher) and 4.21 (0.05 J/m² higher).", "r²SCAN": 3.01, "PBEsol": 2.7, "LAK": 3.28}, {"member": "F", "note": "It has 7.5 per nm². 9:6 cells of Mo:NiAl, with their closest rows 16° apart and strains of up to 2.5%. From the bottom up, the repeat's layers of atoms around the F are 9 Mo / 9 Mo / 4 Al + 4 Ni + 2 F + 1 Mo (over 1.3 Å) / 4 Al + 4 Ni + 3 F (over 1.0 Å) / 6 Al + 6 Ni / 6 Al + 6 Ni, with 2.1, 2.2, 2.0, 2.2 and 2.1 Å between their mean heights. The plane there that the fewest bonds between the leads' atoms cross has 85% as many as in the lower crystal, counting a bond as fading from 2.79 to 3.12 Å. Other forms, in r²SCAN: 2.06 (0.02 J/m² higher) and 2.27 (0.10 J/m² higher).", "r²SCAN": 2.4, "PBEsol": 2.25, "LAK": 2.56}, {"member": "N", "note": "It has 7.5 per nm². 9:6 cells of Mo:NiAl, with their closest rows 16° apart and strains of up to 2.5%. From the bottom up, the repeat's layers of atoms around the N are 9 Mo / 9 Mo / 4 N / 9 Mo + 1 N / 6 Al + 6 Ni, with 2.2, 1.2, 1.2 and 2.3 Å between their mean heights. The plane there that the fewest bonds between the leads' atoms cross has 56% as many as in the lower crystal, counting a bond as fading from 2.79 to 3.12 Å. Other forms, in r²SCAN: 1.36 (0.01 J/m² higher) and 1.56 (0.01 J/m² higher).", "r²SCAN": 1.56, "PBEsol": 1.49, "LAK": 1.63}], "agreement": {"margin": 0.02, "all methods": {"on_each_member's_sign": {"agree": 4, "disagree": 0}, "on_each_pair's_order": {"agree": 6, "disagree": 0}}, "PBEsol against r²SCAN": {"on_each_member's_sign": {"agree": 4, "disagree": 0}, "on_each_pair's_order": {"agree": 6, "disagree": 0}, "mean_difference": -0.147, "mean_absolute_difference_as_percent_of_the_mean_size": 7.0, "mean_absolute_difference_in_changes_between_members_as_percent_of_their_mean_size": 14.6}, "LAK against r²SCAN": {"on_each_member's_sign": {"agree": 4, "disagree": 0}, "on_each_pair's_order": {"agree": 6, "disagree": 0}, "mean_difference": 0.145, "mean_absolute_difference_as_percent_of_the_mean_size": 6.9, "mean_absolute_difference_in_changes_between_members_as_percent_of_their_mean_size": 12.0}}}, {"quantity": "the least work of separation that was found, with the foreign atoms free to take either face, in J/m²", "methods_and_checks": ["Plane-wave DFT, at 0 K, with the other methods as single points. A join with foreign atoms is in the lowest form that was found with the conductors' faces free to rearrange, and not as a process would leave it. Leads of one conductor are aligned or twinned, so their clean join has no ordinary grain boundary and little or no resistance, whereas two conductors' has its own. Its values can differ twofold between nearly tied forms, or between repeats. The work of separation is the least that was found for a cut at the join, with the foreign atoms free to take any place on either face, so a fast crack may need more. The leads' atoms only relax after each such move, though that can rebuild a face. None comes from or goes to the bulk on parting, so the faces keep any vacancies of the join. Works of adhesion missed our lab check, on 12 similar pairs, nearly all with Cu. Clean cells at 0 K differed from the measurements, most of which were made hot, by 99% of their size on average (10 too high)."], "members": [{"member": "C", "note": "It has 7.5 per nm². 9:6 cells of Mo:NiAl, with their closest rows 16° apart and strains of up to 2.5%. From the bottom up, the repeat's layers of atoms around the C are 9 Mo / 9 Mo / 4 C / 9 Mo / 1 C / 6 Al + 6 Ni / 6 Al + 6 Ni, with 2.2, 1.2, 1.2, 1.0, 1.3 and 2.1 Å between their mean heights. The plane there that the fewest bonds between the leads' atoms cross has 69% as many as in the lower crystal, counting a bond as fading from 2.79 to 3.12 Å.", "r²SCAN": 3.29, "PBEsol": 3.36, "RPBE": 2.65}, {"member": "Cl", "note": "It has 7.5 per nm². 9:6 cells of Mo:NiAl, with their closest rows 16° apart and strains of up to 2.5%. From the bottom up, the repeat's layers of atoms around the Cl are 9 Mo / 9 Mo / 5 Cl + 1 Al + 1 Ni (over 0.6 Å) / 6 Al + 6 Ni, with 2.1, 2.0 and 2.7 Å between their mean heights. The plane there that the fewest bonds between the leads' atoms cross has 19% as many as in the lower crystal, counting a bond as fading from 2.79 to 3.12 Å. A small or negative work, as in RPBE, is unsure, since these methods have no long-range dispersion and only r²SCAN relaxed the gap. A negative one can mean that the rearranged halves lie lower, or that the faces repel at that gap in that method.", "r²SCAN": 0.26, "PBEsol": 0.44, "RPBE": -0.1}, {"member": "F", "note": "It has 7.5 per nm². 9:6 cells of Mo:NiAl, with their closest rows 16° apart and strains of up to 2.5%. From the bottom up, the repeat's layers of atoms around the F are 9 Mo / 9 Mo / 4 Al + 4 Ni + 2 F + 1 Mo (over 1.3 Å) / 4 Al + 4 Ni + 3 F (over 1.0 Å) / 6 Al + 6 Ni / 6 Al + 6 Ni, with 2.1, 2.2, 2.0, 2.2 and 2.1 Å between their mean heights. The plane there that the fewest bonds between the leads' atoms cross has 85% as many as in the lower crystal, counting a bond as fading from 2.79 to 3.12 Å. On parting, 6 Al + 6 Ni of the leads moved by over 1 Å (up to 1.9), and the work includes whatever that rebuilding gains.", "r²SCAN": 1.73, "PBEsol": 1.76, "RPBE": 1.03}, {"member": "N", "note": "It has 7.5 per nm². 9:6 cells of Mo:NiAl, with their closest rows 16° apart and strains of up to 2.5%. From the bottom up, the repeat's layers of atoms around the N are 9 Mo / 9 Mo / 4 N / 9 Mo + 1 N / 6 Al + 6 Ni, with 2.2, 1.2, 1.2 and 2.3 Å between their mean heights. The plane there that the fewest bonds between the leads' atoms cross has 56% as many as in the lower crystal, counting a bond as fading from 2.79 to 3.12 Å. On parting, 1 Mo of the leads moved by over 1 Å (up to 1.0), and the work includes whatever that rebuilding gains.", "r²SCAN": 2.28, "PBEsol": 2.64, "RPBE": 1.67}], "agreement": {"margin": 0.05, "all methods": {"on_each_member's_sign": {"agree": 3, "disagree": 1}, "on_each_pair's_order": {"agree": 6, "disagree": 0}}, "PBEsol against r²SCAN": {"on_each_member's_sign": {"agree": 4, "disagree": 0}, "on_each_pair's_order": {"agree": 6, "disagree": 0}, "mean_difference": 0.16, "mean_absolute_difference_as_percent_of_the_mean_size": 8.5, "mean_absolute_difference_in_changes_between_members_as_percent_of_their_mean_size": 11.4}, "RPBE against r²SCAN": {"on_each_member's_sign": {"agree": 3, "disagree": 1}, "on_each_pair's_order": {"agree": 6, "disagree": 0}, "mean_difference": -0.578, "mean_absolute_difference_as_percent_of_the_mean_size": 30.6, "mean_absolute_difference_in_changes_between_members_as_percent_of_their_mean_size": 10.9}}}]}